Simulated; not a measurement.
{"formula": "Sr2Ni(SeO3)3", "space_group": "P-1", "property": "lattice thermal conductivity", "of": {"temperature_K": 300}, "method": {"name": "the phonons' Boltzmann equation with three-phonon, four-phonon and isotope scattering but none by spins, and wave-like tunnelling between branches, on forces from r²SCAN+U", "program": "The DFT code, phono3py 4.13 and FourPhonon 1.3, with our own scripts for the force constants", "known_error": "In our test of r²SCAN near 300 K on 7 crystals with such strongly damped phonons, it was typically a factor of 1.4 from the measured value, and mostly too low. None of those was a metal or a magnet, or held hydrogen."}, "notes": ["The crystal is taken as perfectly ordered, and any mixing of its elements on one kind of site, as in a solid solution, would usually lower the conductivity, and greatly if their masses differ widely.", "The conductivity is a mean over directions, for the perfect lattice as it is at 0 K, whether or not that survives to this temperature.", "The force constants were fitted to the forces in 70 randomly displaced supercells, with Born charges found by perturbation theory with PBEsol+U, on the crystal as relaxed in that, with a U of 6.2 eV on Ni.", "The forces are those of the antiferromagnetic state that was calculated, at 0 K. Heat that the spins carry is left out, and so is their scattering of phonons. That scattering would lower the lattice's part, above all where the spins are disordered. In our test at 300 K, MnF₂, MnO and MnTe, and NiO and Fe₂O₃ with a U, came out at 0.7 to 1.4 times their measured conductivities, but Cr₂O₃ at 3.4 times.", "The strongest bonds set the cubic forces' share, which says little of a loosely held atom.", "The carriers' medians are weighted by the heat that each mode carries, and that of the free path needn't be the product of the other two. These medians follow whichever modes still carry the heat, so more scattering can raise them.", "Branches are counted from the lowest at each wavevector.", "The phonons' mesh has 175 wavevectors, and a listed mode's share of the heat is that of all its equivalent wavevectors together. The modes nearest Γ also stand for the longer waves that the mesh misses, so their shares, and those of the lowest frequencies, depend on the mesh. The four-phonon rates are sampled at random, so the lifetime and share of a mode that is scattered mostly that way can be far off.", "Tunnelling between branches is in the conductivity, and is left out of the shares of the heat and of the medians.", "An element's sites are numbered in the order in which the structure lists them.", "The heat capacity and the diffusivity too are the vibrations' alone.", "Wavevectors q are in the reciprocal axes of the conventional cell.", "The remaining notes are on the crystal's structure and ground state.", "In our tests on oxides of divalent Mn or Ni, the gap in r²SCAN with a U was mostly too narrow, by up to 1.8 eV.", "r²SCAN+U can choose the wrong magnetic order, or give one to a crystal that really has none."], "caution": "Some of these results are doubtful; see the notes after them.", "values": {"conductivity_W_per_m_K": 1.2, "conductivity_by_axis_W_per_m_K": {"a": 1.2, "b": 1.1, "c": 1.4}, "principal_conductivities_W_per_m_K": [1.1, 1.2, 1.4], "isotopically_pure_conductivity_W_per_m_K": 1.2, "conductivity_in_100_nm_grains_W_per_m_K": 1.1, "conductivity_by_axis_within_one_100_nm_grain_W_per_m_K": {"a": 1.0, "b": 0.97, "c": 1.2}, "frequency_below_which_heat_is_carried_in_100_nm_grains_cm-1": {"50%": 41, "90%": 134}, "percent_of_heat_by_the_lowest_three_branches_in_100_nm_grains": 69, "lattice_thermal_diffusivity_mm2_per_s": 0.56, "isochoric_heat_capacity_MJ_per_m3_K": 2.16, "heat_carriers": {"median_free_path_nm": 16, "median_speed_km_per_s": 2.2, "median_lifetime_ps": 6.0, "percent_of_heat_capacity_that_carries_half_the_heat": 0.55}, "frequency_below_which_heat_is_carried_cm-1": {"50%": 39, "90%": 119}, "percent_of_heat_by_frequency_cm-1": {"0 to 20": 14, "20 to 40": 42, "40 to 60": 19, "60 to 80": 7, "80 to 100": 5, "100 to 120": 3, "120 to 140": 2, "140 to 160": 2, "160 to 180": 1, "over 180": 5}, "percent_of_heat_by_branch": {"1": 27, "2": 31, "3": 16, "4": 3, "5": 2, "6": 2, "7 to 90": 20}, "modes_that_carry_the_most_heat": [{"branch": 2, "at": "q = (1/7, 0, 0)", "equivalent_wavevectors": 2, "frequency_cm-1": 19, "speed_km_per_s": 2.8, "lifetime_ps": 25, "percent_of_heat": 3.4}, {"branch": 1, "at": "q = (0, 0, 1/5)", "equivalent_wavevectors": 2, "frequency_cm-1": 19, "speed_km_per_s": 2.2, "lifetime_ps": 29, "percent_of_heat": 3.2}, {"branch": 3, "at": "q = (1/7, 0, −1/5)", "equivalent_wavevectors": 2, "frequency_cm-1": 39, "speed_km_per_s": 3.9, "lifetime_ps": 8.4, "percent_of_heat": 2.8}, {"branch": 1, "at": "q = (0, 1/5, 0)", "equivalent_wavevectors": 2, "frequency_cm-1": 19, "speed_km_per_s": 2.1, "lifetime_ps": 23, "percent_of_heat": 2.8}, {"branch": 2, "at": "q = (0, 0, 1/5)", "equivalent_wavevectors": 2, "frequency_cm-1": 23, "speed_km_per_s": 2.8, "lifetime_ps": 15, "percent_of_heat": 2.7}, {"branch": 1, "at": "q = (1/7, 0, 0)", "equivalent_wavevectors": 2, "frequency_cm-1": 15, "speed_km_per_s": 2.2, "lifetime_ps": 28, "percent_of_heat": 2.5}, {"branch": 2, "at": "q = (0, 1/5, 0)", "equivalent_wavevectors": 2, "frequency_cm-1": 23, "speed_km_per_s": 2.5, "lifetime_ps": 14, "percent_of_heat": 2.2}, {"branch": 3, "at": "q = (0, 0, 1/5)", "equivalent_wavevectors": 2, "frequency_cm-1": 34, "speed_km_per_s": 3.8, "lifetime_ps": 6.6, "percent_of_heat": 2.1}], "heat_capacity_weighted_anharmonic_linewidth_percent_of_frequency": 4.0, "cubic_forces_at_classical_thermal_displacements_percent_of_harmonic": 16, "four_phonon_percent_of_heat_carrying_phonons_scattering": 18, "tunnelling_percent_of_conductivity": 30}, "structure": {"cell": {"a": 7.305, "b": 7.622, "c": 8.732, "alpha": 103.06, "beta": 105.59, "gamma": 95.25}, "sites": [["Sr", "2i", 0.1264, 0.4826, 0.3049], ["Sr", "2i", 0.2556, 0.9148, 0.1107], ["Ni", "2i", 0.4046, 0.6648, 0.7468], ["Se", "2i", 0.1375, 0.9165, 0.7043], ["Se", "2i", 0.2666, 0.3625, 0.9117], ["Se", "2i", 0.4042, 0.2128, 0.5448], ["O", "2i", 0.0091, 0.1239, 0.1815], ["O", "2i", 0.026, 0.2949, 0.854], ["O", "2i", 0.135, 0.6979, 0.5973], ["O", "2i", 0.2697, 0.589, 0.9097], ["O", "2i", 0.328, 0.3612, 0.1139], ["O", "2i", 0.3352, 0.4229, 0.5731], ["O", "2i", 0.3573, 0.9443, 0.849], ["O", "2i", 0.3709, 0.7503, 0.3266], ["O", "2i", 0.4372, 0.187, 0.3566]], "relaxed_in": "r²SCAN+U (U = 2.4 eV on Ni)", "starting_structure": "a calculated one from the Materials Project"}, "ground_state": {"method": "r²SCAN+U", "program": "dft", "energy_above_hull_meV_per_atom": 0, "magnetic_order": "antiferromagnetic"}, "notes_on_the_results": {"notes": ["The direction of the lowest principal value lies 5° from the normal to a and c.", "The conductivity would be 18% higher without four-phonon scattering, and unchanged in the relaxation-time approximation.", "Our own correction for the longest sound waves, which phono3py's mesh samples poorly, gives 13% of the conductivity.", "The grains' walls are taken to scatter every phonon. The conductivity in grains includes 0.36 W/(m K) of tunnelling, which was calculated again with the walls' scattering added to the modes' widths. The values by axis within one grain include tunnelling.", "Tunnelling isn't calculated again for the mean values without four-phonon scattering and with one isotope of each element, but is held at 0.36 W/(m K).", "By the fitted force constants, the lowest optical mode at Γ is 59 cm⁻¹, with 38% of its kinetic energy on O (11% on O2), 30% on Se (15% on Se1 and 12% on Se2) and 28% on Sr (25% on Sr1); and the lowest mode of the waves that double the cell, at q = (0, 1/2, 0), is 39 cm⁻¹, with 40% of its kinetic energy on Se (18% on Se2 and 15% on Se3), 28% on Sr (25% on Sr1), 22% on O and 11% on Ni. Under 40 cm⁻¹ the fit can be off by tens of cm⁻¹, and can hide a weak instability. A mode can be low because its atoms are heavy, so these shares needn't show which atom is held most loosely.", "At 300 K its phonons are strongly damped. Heat then also shifts their frequencies, which is left out, and can change the value by a third or more.", "A separate calculation of its harmonic spectrum, by frozen waves, found no imaginary mode at its own wavevectors."]}, "run_times": {"this_property": ["Drawing of randomly displaced supercells: 11 s on 4 vCPUs (Intel Xeon).", "r²SCAN+U single point, 74 runs (spin-polarised): from 42 s (180 atoms, 1 k-point) to 4.6 min (300 atoms, 2 k-points) on 16 vCPUs (AMD EPYC), summing to 2.6 h.", "PBEsol+U single point, 2 runs (60 atoms, spin-polarised): 20 s (12 k-points) and 69 s (60 k-points) on 16 vCPUs (AMD EPYC).", "PBEsol+U relaxation (60 atoms, 12 k-points, spin-polarised, 7 steps): 43 s on 16 vCPUs (AMD EPYC).", "PBEsol+U single point with band energies, 2 runs (60 atoms, 60 k-points, spin-polarised): 1.9 min (bands at 37 k-points) and 2.8 min (bands at 70 k-points) on 16 vCPUs (AMD EPYC).", "PBEsol+U DFPT permittivity and Born charges with their ground state (60 atoms, 12 k-points, further k-points of its own for the field's response, spin-polarised): 3.5 min on 16 vCPUs (AMD EPYC).", "phono3py and FourPhonon, phonon Boltzmann transport with three-phonon scattering and randomly sampled four-phonon processes, after a fit of force constants to given forces (30 atoms, 175 three-phonon q-points): 23 min on 32 vCPUs (Intel Xeon).", "Together these used 57 vCPU-hours."]}}